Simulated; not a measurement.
{"formula": "HfZrMo", "space_group": "I4mm", "property": "magnetic ground state among collinear orders", "method": {"name": "r²SCAN", "program": "dft", "known_error": "On metals with no moment on V to Ni or in an f shell in our tests, it told rightly whether a magnet has a net moment or is an antiferromagnet in 4 of 7, gave moments to 7 of 18 that have no magnetic order, and made weak magnets' moments several times too large. Its competing phases and elements may have used any of our builds. Put on one zero, their energies agreed within 0.13 meV per atom in nine of ten, but about one magnetic run in fifty ended in another state."}, "notes": ["The moments are spins alone, and a site's is that within a sphere whose radius is about 0.4 of its atom's shortest bond.", "The values with spin–orbit coupling rest on a further run, with no atom moved and the spins started along c. All the others leave it out.", "The polarisation is averaged over about 0.1 eV."], "caution": "Some of these results are doubtful; see the notes after them.", "structure": {"cell": {"a": 3.38, "c": 10.591}, "sites": [["Hf", "2a", 0, 0, 0], ["Zr", "2a", 0, 0, 0.2933], ["Mo", "2a", 0, 0, 0.644]], "relaxed_in": "r²SCAN", "starting_structure": "a calculated one from the Alexandria database"}, "values": {"magnetic_order": "ferromagnetic", "kind_of_order_is_decided_in_this_method": false, "net_moment_μB_per_formula_unit": 0.7, "magnetisation_T": 0.14, "site_moments_μB": {"Hf": 0.18, "Zr": 0.21, "Mo": -0.07}, "spin_polarisation_at_fermi_level_percent": 11, "with_spin_orbit": {"sizes_of_spin_moments_μB": {"Hf": 0.17, "Zr": 0.21}, "net_spin_moment_μB_per_formula_unit": 0.69}, "without_it_on_the_same_k_points": {"sizes_of_spin_moments_μB": {"Hf": 0.18, "Zr": 0.21}, "net_spin_moment_μB_per_formula_unit": 0.71}, "list_of_orders": [{"order": "parallel spins", "energy_meV_per_magnetic_atom": 0}, {"order": "spins opposed in all of the Hf–Zr pairs at 3.11 Å (0.1 μB on Hf)", "energy_meV_per_magnetic_atom": 0.4}, {"order": "no moments", "energy_meV_per_magnetic_atom": 6.8}]}, "ground_state": {"method": "r²SCAN", "program": "dft", "energy_above_hull_meV_per_atom": 119}, "notes_on_the_results": {"notes": ["By their coarse meshes of k-points, the list's energies can be several meV off.", "The magnetic order is undecided, since the lowest states are too close to rank with confidence. One of them has opposed spins and no net moment, and the values are for another. DFT often gives a metal weak moments that the real one lacks, so this one's may not be real.", "This is the lowest state found from nine collinear starts. The list's distances and energies, per Hf or Zr atom, are from rougher runs with fewer k-points, on the structure relaxed from parallel spins. With the full k-points, and relaxed only where that promised a gain, the best other state lies 2.7 meV per Hf or Zr atom higher."]}}